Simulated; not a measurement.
{"film": "amorphous In–Zn oxide (In:Zn = 5:1)", "defect": "an added O₂ molecule", "method": "Plane-wave PAW DFT in our DFT code, at the one k-point (¼, ¼, ¼) and at the film's own fixed lattice. r²SCAN found the structures, with the middle of a smooth cutoff at 330 eV in the searches and then at 540 eV. HSE06, DD-PBE0 and HISS are single points at those structures, at 510 eV. DD-PBE0 has 1/ε∞ = 0.244 of exact exchange, by the film's calculated ε∞, and HISS is a double range-separated hybrid. An even number of electrons was relaxed without spin, and then tested for a lower magnetic state in r²SCAN, but not in the hybrids. \"HSE06, relaxed\" is no single point, but has each structure converged again in HSE06. At each charge DFT relaxed starting structures about the site. Where a first round of those gave a form of the wanted sort, with an even number of electrons, a learned potential proposed more. The lowest form of that sort was taken, which needn't be the lowest in the cell. Where hops were searched, it then settled, step by step, into any lower minimum that it reaches with its charge kept, either over less than 0.2 eV or, if that minimum is no hop away, by a way no higher than its lowest hop. The film wasn't annealed about it. The two added O stay bonded: as a molecule at 0, a superoxide at −1 and a peroxide at −2. Unlike other even forms, the molecule was relaxed with spin, as a triplet, and has to keep at least 1.4 of its spin of 2 on its own atoms. Two separate added O may lie lower, and so may the charge −4, as two oxide ions. The first starts lay within about 3.5 Å of the chosen O, and were followed wherever they relaxed to. No dispersion correction was added, which would lower a molecule's energy in the film. Its turning and rattling are treated as harmonic vibrations, which is crude in a wide void. A formation energy has the Fermi level at the same method's conduction edge, counts O from ½O₂ at rest, and has Kumagai and Oba's correction for a charge's images. A level (q/q′) is the Fermi level at which those charges' lowest forms tie. Unless they say otherwise, levels are counted from the same method's conduction edge in the perfect cell, with its atoms at rest, so a positive one is in the band. The valence edge is that cell's highest filled level, and a level under it means that the holes would rather be in the band. Two charges' forms may lie at different places, and what is calculated from both then includes the energy of that move. A site that has no such form, as one that traps nothing, has no value. Two sites that lead to one form count once. Each quantity is over the sites that have it in all the methods shown, if there are at least four, and a method that lacks over a fifth of its sites isn't shown. Any groups are by the metals about the defect's anion, or for a level or a filling about the O that was taken out.", "film's_making": "The film is modelled by 7 cubic, periodic and stoichiometric cells of 174 atoms, with no surface and no hydrogen of their own. A learned potential cooled each from a melt, at 30 K/ps from 1,900 to 700 K, at no pressure. Most compositions were cooled more slowly, but those like this one then tend to crystallise. 1 more of this film's cells was dropped for beginning to crystallise. r²SCAN relaxed the cells to zero pressure, though a cube keeps a shear stress of about 1 GPa, and aged them: it put a vacancy (neutral, and +2) or a proton at each O, or a hydride beside each metal atom, relaxed, undid that and relaxed again, and kept any form that was over 0.04 eV lower with no O–O or metal–metal bond. A wider search can still find lower ones. A sputtered or ALD film isn't made so, and its structure may differ.", "known_errors": {"levels": "At 30 sites of ten such defects in three compositions, r²SCAN's search was repeated with up to twice the starts and other random shakes. Of their 55 forms, 51 kept their energy within 0.05 eV. The other four differed by 0.3 to 0.5 eV (20 to 35% of r²SCAN's mean gap), two each way, so a search can miss a lower form. In cells four times as large, relaxed again in r²SCAN at the lower cutoff and with no new search, 55 formation energies moved by 0.13 eV, and 39 levels by 0.12 (root mean squares; both about 9% of that gap). Those of charged added O, of two holes and of two trapped electrons moved by up to 0.5. At the same structures, 16 r²SCAN levels differed in VASP by 0.04 eV, and 47 formation energies by 0.08 (root mean squares; 3 and 6% of that gap). From each method's conduction edge, 27 two-electron levels of added O, and of N, F or Cl in an O's place, lay on average 0.60 eV higher in r²SCAN than in the RPA with G₀W₀'s edge, and 0.42 higher in HSE06 (20 and 14% of G₀W₀'s gap). DD-PBE0's and HISS's differed from the RPA's by 2 and 4% of it (root mean squares)."}, "lab_check": {"levels": "No energy or level of this defect in an amorphous film was compared with a measurement, so those and their trends with composition are unchecked. We found no sound measured energy of a peroxide of In, Ga or Zn. In crystals, the enthalpies of making Li₂O₂, SrO₂ and BaO₂ from their metals' oxides and O₂ were compared with measured ones, at 298 K and with r²SCAN's harmonic modes. HSE06's were too high by 0.29 eV for each added O (a root mean square; 49% of their size), which misses our bar of 0.2 eV, DD-PBE0's by 49%, HISS's by 41% and r²SCAN's by 27%. HSE06's changes between metals were off by 17% of the measured changes, within our bar of 50%. HSE06's gap of amorphous InGaZnO₄ is 21% under measured ones, and DD-PBE0's and HISS's are 8 to 9% over."}, "density_g/cm³": 6.63, "sites": "7 in 7 cells, each an O that was chosen beside its cell's widest void", "of_which_are_in_a_lower_form_of_their_cell,_to_which_the_defect_led,_and_needn't_be_typical": 1, "of_which_had_their_hops_searched,_and_so_could_settle_lower": 7, "mean_gap_eV": {"r²SCAN": 0.85, "HSE06": 1.87, "DD-PBE0": 2.5, "HISS": 2.77, "HSE06, relaxed": 1.94}, "sites_with_a_form_from_r²SCAN's_search,_by_charge": {"0": 7, "−1": 7, "−2": 7}, "sites_with_both_even_charges,_by_the_stablest_at_the_conduction_edge": {"r²SCAN": {"−1": 4, "0": 2, "−2": 1}, "HSE06": {"−1": 6, "−2": 1}, "DD-PBE0": {"−2": 6, "−1": 1}, "HISS": {"−2": 7}, "HSE06, relaxed": {"−2": 3, "−1": 3}}, "the level (0/−2) from the conduction edge, in eV": {"sites": 6, "mean": {"r²SCAN": -0.01, "HSE06": -0.16, "DD-PBE0": -0.44, "HISS": -0.64, "HSE06, relaxed": -0.18}, "standard_deviation": {"r²SCAN": 0.18, "HSE06": 0.19, "DD-PBE0": 0.19, "HISS": 0.21, "HSE06, relaxed": 0.18}, "least": {"r²SCAN": -0.31, "HSE06": -0.46, "DD-PBE0": -0.74, "HISS": -0.99, "HSE06, relaxed": -0.46}, "most": {"r²SCAN": 0.2, "HSE06": 0.06, "DD-PBE0": -0.22, "HISS": -0.44, "HSE06, relaxed": 0.03}}, "the level (0/−1) from the conduction edge, in eV": {"sites": 7, "mean": {"r²SCAN": -0.19, "HSE06": -0.41, "DD-PBE0": -0.69, "HISS": -0.94, "HSE06, relaxed": -0.43}, "standard_deviation": {"r²SCAN": 0.26, "HSE06": 0.26, "DD-PBE0": 0.26, "HISS": 0.28, "HSE06, relaxed": 0.26}, "least": {"r²SCAN": -0.5, "HSE06": -0.75, "DD-PBE0": -1.04, "HISS": -1.3, "HSE06, relaxed": -0.75}, "most": {"r²SCAN": 0.19, "HSE06": -0.03, "DD-PBE0": -0.31, "HISS": -0.56, "HSE06, relaxed": -0.04}}, "the level (−1/−2) from the conduction edge, in eV": {"sites": 6, "mean": {"r²SCAN": 0.15, "HSE06": 0.07, "DD-PBE0": -0.22, "HISS": -0.36, "HSE06, relaxed": 0.03}, "standard_deviation": {"r²SCAN": 0.21, "HSE06": 0.27, "DD-PBE0": 0.27, "HISS": 0.33, "HSE06, relaxed": 0.27}, "least": {"r²SCAN": -0.2, "HSE06": -0.42, "DD-PBE0": -0.69, "HISS": -0.98, "HSE06, relaxed": -0.45}, "most": {"r²SCAN": 0.44, "HSE06": 0.34, "DD-PBE0": 0.05, "HISS": -0.07, "HSE06, relaxed": 0.29}}, "the formation energy at charge 0, in eV": {"sites": 7, "mean": {"r²SCAN": 0.64, "HSE06": 1.1, "DD-PBE0": 1.09, "HISS": 1.02, "HSE06, relaxed": 1.06}, "standard_deviation": {"r²SCAN": 0.26, "HSE06": 0.27, "DD-PBE0": 0.27, "HISS": 0.27, "HSE06, relaxed": 0.27}, "least": {"r²SCAN": 0.25, "HSE06": 0.66, "DD-PBE0": 0.66, "HISS": 0.6, "HSE06, relaxed": 0.65}, "most": {"r²SCAN": 1.04, "HSE06": 1.53, "DD-PBE0": 1.51, "HISS": 1.44, "HSE06, relaxed": 1.52}}, "the formation energy at charge −1, in eV": {"sites": 7, "mean": {"r²SCAN": 0.46, "HSE06": 0.7, "DD-PBE0": 0.4, "HISS": 0.08, "HSE06, relaxed": 0.63}, "standard_deviation": {"r²SCAN": 0.34, "HSE06": 0.37, "DD-PBE0": 0.37, "HISS": 0.41, "HSE06, relaxed": 0.38}, "least": {"r²SCAN": 0.07, "HSE06": 0.35, "DD-PBE0": 0.05, "HISS": -0.28, "HSE06, relaxed": 0.25}, "most": {"r²SCAN": 1.12, "HSE06": 1.42, "DD-PBE0": 1.12, "HISS": 0.86, "HSE06, relaxed": 1.36}}, "the formation energy at charge −2, in eV": {"sites": 6, "mean": {"r²SCAN": 0.65, "HSE06": 0.82, "DD-PBE0": 0.24, "HISS": -0.23, "HSE06, relaxed": 0.73}, "standard_deviation": {"r²SCAN": 0.34, "HSE06": 0.39, "DD-PBE0": 0.39, "HISS": 0.49, "HSE06, relaxed": 0.4}, "least": {"r²SCAN": 0.27, "HSE06": 0.37, "DD-PBE0": -0.2, "HISS": -0.82, "HSE06, relaxed": 0.28}, "most": {"r²SCAN": 1.22, "HSE06": 1.42, "DD-PBE0": 0.84, "HISS": 0.5, "HSE06, relaxed": 1.34}}}